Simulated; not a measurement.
{"formula": "Ra2Cu3O4Br2", "space_group": "I4/mmm", "property": "relaxed structure and formation energy", "method": {"name": "r²SCAN", "program": "dft", "known_error": "On oxides and halides in our tests, it missed measured formation enthalpies by 0.07 eV per atom and volumes by 1% on average."}, "notes": ["A learned potential took the relaxation's first steps, and DFT finished it. No distortion of lower symmetry was looked for, except any that an order of spins or orbitals brings, so the crystal may be unstable against one.", "The values with spin–orbit coupling rest on a further run, with no atom moved and the spins started along c. All the others leave it out.", "The hull is built from a list of measured and predicted phases of these elements, in the same method. Most of those were relaxed by a learned potential and then loosely by DFT, which in a few left the potential's cell as it was.", "In our tests the cohesive energies of 22 transition metals missed by 0.4 eV per atom on average, and a compound carries its elements' errors in proportion.", "The states at the Fermi level are averaged over about 0.1 eV.", "A label such as Cu1 counts that element's sites, in the structure's order.", "The formation energy is relative to bcc Ra, fcc Cu, O₂ molecules and solid Br₂.", "Our list of phases has no other structure of this formula, so none was compared.", "Nearly all the compounds of Ra from which the hull is built are copies of like elements' compounds, so a missing competing phase is likelier than usual.", "r²SCAN binds monovalent Cu in oxides too weakly against divalent Cu and the metal, by about 0.1 eV for each Cu atom in our test against measurement. So it makes Cu₂O unstable against CuO and Cu, though the real one is stable. r²SCAN binds monovalent Cu in halides too weakly against divalent Cu and the metal, by 0.3 to 0.5 eV for each Cu atom in our tests against measurement. So it makes the real CuCl, CuBr and CuI unstable, and halides with less Cu too stable.", "Radium has no stable isotope, so this crystal is radioactive.", "Without a U, r²SCAN can turn an insulating oxide or halide with moments into a metal.", "r²SCAN can give a metal moments that are too large, or that the real one lacks, and can choose the wrong order."], "caution": "Some of these results are doubtful; see the notes after them.", "values": {"formation_energy_eV_per_atom": -1.608, "energy_above_hull_meV_per_atom": 5, "cohesive_energy_eV_per_atom": 4.21, "band_gap_eV": 0.0, "states_at_fermi_level_per_eV_per_atom": 0.15, "unenhanced_sommerfeld_coefficient_mJ_per_K2_per_mol_of_atoms": 0.35, "density_g_per_cm3": 5.91, "volume_Å3_per_atom": 22.12, "magnetic_order": "ferrimagnetic", "kind_of_order_is_decided_in_this_method": false, "net_moment_μB_per_formula_unit": 0.88, "formation_energy_with_spin_orbit_eV_per_atom": -1.607, "band_gap_with_spin_orbit_eV": 0.0, "states_at_fermi_level_with_spin_orbit_per_eV_per_atom": 0.15, "dimensions_of_bonding": 3, "is_polar": false, "nearest_neighbours_Å": {"Cu–O": 1.91, "Ra–O": 2.87, "Ra–Br": 3.37}, "neighbours": {"Ra": "4 O at 2.87 Å and 4 Br at 3.37 Å", "Cu1": "4 O at 1.91 Å [CuO₄ square]", "Cu2": "4 O at 1.96 Å [CuO₄ square]", "O": "3 Cu (1 at 1.91 and 2 at 1.96 Å) and 2 Ra at 2.87 Å", "Br": "4 Ra at 3.37 Å"}, "shortest_distances_of_other_pairs_Å": {"Cu–Cu": 2.77, "Ra–Cu": 3.45}, "lowest_mixture_of_other_formulas": [{"formula": "CuO", "space_group": "C2/c", "share_of_atoms": 0.416, "formation_energy_eV_per_atom": -0.771, "structure_is_from": "the Materials Project"}, {"formula": "Ra4OBr6", "space_group": "P6_3mc", "share_of_atoms": 0.286, "formation_energy_eV_per_atom": -2.584, "structure_is_by_analogy": true}, {"formula": "Ra2CuO2Br", "space_group": "R-3m", "share_of_atoms": 0.156, "formation_energy_eV_per_atom": -2.146, "structure_is_by_analogy": true}, {"formula": "Ra2Cu3O6", "space_group": "P2/m", "share_of_atoms": 0.143, "formation_energy_eV_per_atom": -1.54, "structure_is_by_analogy": true}], "energy_above_that_mixture_meV_per_atom": 5}, "structure": {"cell": {"a": 5.539, "c": 15.857}, "sites": [["Ra", "4e", 0, 0, 0.3707], ["Cu", "2a", 0, 0, 0], ["Cu", "4c", 0, 0.5, 0], ["O", "8h", 0.2443, 0.2443, 0], ["Br", "4d", 0, 0.5, 0.25]], "relaxed_in": "r²SCAN", "before_relaxation": {"source": "a guess, made by putting other elements into another crystal's structure, with its cell estimated from like compounds, by learned potentials and a fit to DFT's volumes", "space_group": "I4/mmm", "cell": {"a": 5.553, "c": 16}, "sites": [["Ra", "4e", 0, 0, 0.3745], ["Cu", "2a", 0, 0, 0], ["Cu", "4c", 0, 0.5, 0], ["O", "8h", 0.245, 0.245, 0], ["Br", "4d", 0, 0.5, 0.25]]}}, "notes_on_the_results": {"notes": ["Through its 4 O and 4 Br, Ra shares a face with 1 Ra, edges with 4 Ra and 4 Cu, and corners with 4 Ra and 4 Cu. Through its 4 O, Cu1 shares edges with 4 Cu, and corners with 8 Ra. Through its 4 O, Cu2 shares edges with 4 Ra and 2 Cu, and corners with 4 Cu (Cu–O–Cu 177°).", "The relaxed crystal is itself among the listed phases, one built by analogy with a form of Ba₂Cu₃O₄Br₂.", "The magnetic order is undecided, since the lowest states are too close to rank with confidence.", "It has no gap, as the valence and conduction bands overlap, by at least 0.34 eV.", "With spin–orbit coupling it has no gap, as the valence and conduction bands, of both spins together, overlap by at least 0.34 eV. Without it there is none, as they overlap by at least 0.34 eV. The two overlaps come from different k-points, so a change in them needn't all be the coupling's."]}, "run_times": {"relaxation_and_ground_state": ["The learned potential PET-MAD, first guess at the structure, which DFT may not use (11 atoms): 14 s on 4 vCPUs (Intel Xeon).", "r²SCAN single point, 15 runs: from 18 s (11 atoms, 72 k-points, light settings) to 12 min (22 atoms, 36 k-points, spin-polarised, light settings) on 4 vCPUs (Intel Xeon), summing to 45 min.", "r²SCAN single point, 3 runs (spin-polarised): from 30 s (11 atoms, 392 k-points) to 3.3 min (22 atoms, 196 k-points) on 16 vCPUs (Intel Xeon), summing to 4.8 min.", "r²SCAN relaxation, 3 runs (spin-polarised): from 69 s (11 atoms, 147 k-points, 5 steps) to 7.8 min (22 atoms, 100 k-points, 5 steps) on 16 vCPUs (Intel Xeon), summing to 11 min.", "r²SCAN single point with band energies, 3 runs (11 atoms, 392 k-points, spin-polarised): from 35 s (bands at 18 k-points) to 94 s (bands at 169 k-points) on 16 vCPUs, summing to 3.1 min.", "r²SCAN single point with density of states (11 atoms, 72 k-points, 576-point k-mesh for the density of states, spin-polarised): 36 s on 16 vCPUs (Intel Xeon).", "r²SCAN+SOC single point with density of states (11 atoms, 72 k-points, 576-point k-mesh for the density of states): 4.8 min on 16 vCPUs (Intel Xeon).", "r²SCAN+SOC single point with band energies (11 atoms, 72 k-points, bands at 14 k-points): 65 s on 16 vCPUs (AMD EPYC).", "Together these used 9.7 vCPU-hours."]}}